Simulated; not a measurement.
{"formula": "LaRuIrGe2", "space_group": "I-4m2", "property": "orbital make-up of the electronic states", "method": {"name": "r²SCAN, with Löwdin's projections of the states", "program": "our DFT code", "known_error": "In our tests on 61 crystals, our DFT code and VASP agreed within 0.05 eV on a centre and 1 point on a share nine times in ten, but another choice of orbitals often changes a share by 10 to 60% of itself, and typically moves a centre by 0.1 eV, or by 0.3 for an early metal's d and 0.7 for a metal's p."}, "notes": ["Our DFT code projects the states on free atoms' orbitals, made orthogonal by Löwdin's method, and our own script averages over energy, so counts and shares are approximate.", "A shell's centre is the mean energy of the middle 80% of its filled states, over all its element's atoms, and its marks are the means around their 10% and 90% points. Its count includes its share of the bonds, so a formally empty shell has one too.", "Energies are from the Fermi level, and states are counted down to −12 eV, or −17 for La 5d, Ge 4s and Ge 4p. A shell may have gaps between its marks, so its centre is a mean and needn't be a level. Weight in a distant band can pull a mark far out, and the centre too.", "Densities of states are of both spins, and are converged to about 5%, except beside narrow peaks and in dips. Those at the Fermi level are averaged over about 0.1 eV, so beside a steep edge they take in its tail.", "The rest of the states lies in shells that aren't named, such as most elements' outer s, or in no orbital, as between the atoms. Most metals' empty p shells aren't projected on, so their neighbours' counts and shares take in part of that weight.", "The d shell of La is wide enough to take in part of the neighbours' states, so its weight in the filled states and at the Fermi level can be too high.", "The f shell of La is empty in the free atom, so its count is mixed in from other states, and its weight in the filled states and at the Fermi level depends much on the projection.", "These states are calculated without spin–orbit coupling, which would split Ir 5d."], "structure": {"cell": {"a": 4.257, "c": 10.348}, "sites": [["La", "2a", 0, 0, 0], ["Ru", "2c", 0, 0.5, 0.25], ["Ir", "2d", 0, 0.5, 0.75], ["Ge", "4e", 0, 0, 0.3682]], "relaxed_in": "r²SCAN", "starting_structure": "a calculated one from the Materials Project"}, "values": {"filled_shells": {"La 5d": {"electrons_per_atom": 2.1, "centre_eV": -2.89, "lower_mark_eV": -8.1, "upper_mark_eV": -0.4}, "La 4f": {"electrons_per_atom": 0.2, "centre_eV": -2.09, "lower_mark_eV": -5.4, "upper_mark_eV": -0.3}, "Ru 4d": {"electrons_per_atom": 7.5, "centre_eV": -2.38, "lower_mark_eV": -5.0, "upper_mark_eV": -0.9}, "Ir 5d": {"electrons_per_atom": 8.0, "centre_eV": -3.19, "lower_mark_eV": -5.3, "upper_mark_eV": -1.4}, "Ge 4s": {"electrons_per_atom": 1.3, "centre_eV": -9.5, "lower_mark_eV": -10.6, "upper_mark_eV": -5.0}, "Ge 4p": {"electrons_per_atom": 2.7, "centre_eV": -3.77, "lower_mark_eV": -6.2, "upper_mark_eV": -1.3}}, "states_at_the_fermi_level_per_eV_per_atom": 0.46, "mean_states_per_eV_per_atom_in_ranges_from_the_fermi_level": {"−1.5 to 0 eV": 0.63, "−0.3 to 0 eV": 0.42, "0 to 0.3 eV": 0.39, "0 to 1.5 eV": 0.59}, "shares_at_the_fermi_level_percent": {"La 5d": 31, "Ru 4d": 23, "Ge 4p": 18, "Ir 5d": 13, "La 4f": 4, "Ge 4s": 3, "the rest": 9}, "states_at_the_fermi_level_per_eV_per_atom_of_its_element": {"La 5d": 0.71, "La 4f": 0.084, "Ru 4d": 0.53, "Ir 5d": 0.3, "Ge 4s": 0.029, "Ge 4p": 0.21}}, "ground_state": {"method": "r²SCAN", "program": "our DFT code", "energy_above_hull_meV_per_atom": 0, "magnetic_order": "none"}, "notes_on_the_results": {"notes": ["Within 1.5 eV of the Fermi level the density of states, per eV and atom and averaged over about 0.1 eV, is highest (1.16) at +1.30 eV. Within 1.5 eV of the Fermi level it is lowest (0.32) at +0.45 eV."]}, "run_times": {"this_property": ["Our DFT code, r²SCAN single point with density of states (5 atoms, 9×9×9 k-mesh, 17×17×17 k-mesh for the density of states): 53 s on 4 vCPUs (AMD EPYC)."]}}